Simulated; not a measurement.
{"series": "Splitting the dimer of WZ5, in the gas", "what_changes": "the ligand Z", "about": "These values are gathered from the members' own records, and the series may have further members that aren't given here. A pair of members is compared in the methods that have both. The methods disagree on it if two put it in opposite orders, each by more than any stated margin, and it's otherwise too close to tell if one is within that margin. Signs are counted likewise. A percentage is null where the mean size is within the margin. Agreement between methods doesn't show that they're right.", "quantities": [{"quantity": "the reaction's enthalpy at 298 K, in kJ/mol", "methods_and_checks": ["Single points, in Gaussian bases, on PBE0-D3(BJ) structures, with shared vibrational and spin–orbit terms. CCSD(T) is in a triple-zeta basis, with MP2's correction to quadruple zeta. A member may never have been made. The check that follows covers only the members that are marked as within it. On 20 measured enthalpies of splitting dimers (halides of Li, Na, K, Al, Ga, In, Sn and Fe, and Al2Me6), ωB97M-V is off by a mean of 5 kJ/mol (3.1%), and passes the marks that were set beforehand."], "members": [{"member": "WH5 (Z = H)", "note": "The dimer is bridged by 4 H. ωB97M-V's reaction energy is 58 kJ/mol below CCSD(T)'s 418 (both electronic), so the main value is unsure. Its own record has more doubts.", "ωB97M-V": 349.0, "PBE0-D3(BJ)": 375.7, "r²SCAN-D4": 376.7, "ωB97M(2)": 425.3, "CCSD(T)": 407.3}, {"member": "WMe5 (Z = Me)", "note": "The dimer is bridged by 2 Me. ωB97M-V's reaction energy is 44 kJ/mol below CCSD(T)'s 84 (both electronic), so the main value is unsure. Its own record has more doubts.", "ωB97M-V": 19.4, "PBE0-D3(BJ)": 12.9, "r²SCAN-D4": 13.3, "ωB97M(2)": 77.2, "CCSD(T)": 63.3}, {"member": "WEt5 (Z = Et)", "note": "The lowest dimer found is a loose pair, with no bonded bridge. In ωB97M-V, [WEt5]2 is a mixture of spins (⟨S²⟩ is 1.01, against 0.00 for a pure singlet), and its energy isn't corrected for that. In ωB97M-V the triplet of [WEt5]2 is only 6 kJ/mol higher, which is too little to be sure of its spin. ", "ωB97M-V": 26.9, "PBE0-D3(BJ)": 25.7, "r²SCAN-D4": 20.5, "ωB97M(2)": 25.7}, {"member": "WF5 (Z = F)", "note": "The dimer is bridged by 2 F. In ωB97M-V the broken-symmetry singlet (a mixture of spins, with ⟨S²⟩ = 1.00 in ωB97M-V) of [WF5]2 is only 1 kJ/mol higher, which is too little to be sure of its spin. ", "ωB97M-V": 147.5, "PBE0-D3(BJ)": 126.4, "r²SCAN-D4": 143.1, "ωB97M(2)": 155.9, "CCSD(T)": 156.4}, {"member": "WCl5 (Z = Cl)", "note": "The dimer is bridged by 2 Cl. In ωB97M-V the broken-symmetry singlet (a mixture of spins, with ⟨S²⟩ = 1.01 in ωB97M-V) of [WCl5]2 is only 1 kJ/mol higher, which is too little to be sure of its spin. WCl5 has a degenerate ground state, whose spin–orbit lowering (about 13 kJ/mol to first order) is treated only roughly, and may be missed in part or wholly. Every method shares that error.", "ωB97M-V": 71.5, "PBE0-D3(BJ)": 72.0, "r²SCAN-D4": 64.4, "ωB97M(2)": 87.2, "CCSD(T)": 77.2}, {"member": "WBr5 (Z = Br)", "note": "The dimer is bridged by 2 Br. In ωB97M-V the broken-symmetry singlet (a mixture of spins, with ⟨S²⟩ = 1.01 in ωB97M-V) of [WBr5]2 is only 1 kJ/mol higher, which is too little to be sure of its spin. WBr5 has a degenerate ground state, whose spin–orbit lowering (about 14 kJ/mol to first order) is treated only roughly, and may be missed in part or wholly. Every method shares that error.", "ωB97M-V": 57.5, "PBE0-D3(BJ)": 65.9, "r²SCAN-D4": 49.4, "ωB97M(2)": 77.8}, {"member": "WI5 (Z = I)", "note": "The dimer is bridged by 2 I. In ωB97M-V the broken-symmetry singlet (a mixture of spins, with ⟨S²⟩ = 1.03 in ωB97M-V) of [WI5]2 is only 0 kJ/mol higher, which is too little to be sure of its spin.", "ωB97M-V": 50.3, "PBE0-D3(BJ)": 75.5, "r²SCAN-D4": 46.5, "ωB97M(2)": 73.9}, {"member": "W(NH2)5 (Z = NH2, amido)", "note": "The dimer is bridged by 2 NH2. In ωB97M-V, [W(NH2)5]2 is a mixture of spins (⟨S²⟩ is 1.01, against 0.00 for a pure singlet), and its energy isn't corrected for that. In ωB97M-V the triplet of [W(NH2)5]2 is only 1 kJ/mol higher, which is too little to be sure of its spin. ", "ωB97M-V": 63.2, "PBE0-D3(BJ)": 64.6, "r²SCAN-D4": 59.7, "ωB97M(2)": 75.8}, {"member": "W(NMe2)5 (Z = NMe2, dimethylamido)", "note": "The lowest dimer found is a loose pair, with no bonded bridge. In ωB97M-V, [W(NMe2)5]2 is a mixture of spins (⟨S²⟩ is 1.01, against 0.00 for a pure singlet), and its energy isn't corrected for that. In ωB97M-V the triplet of [W(NMe2)5]2 is only 0 kJ/mol higher, which is too little to be sure of its spin.", "ωB97M-V": 34.3, "PBE0-D3(BJ)": 34.4, "r²SCAN-D4": 30.0, "ωB97M(2)": 30.9}, {"member": "W(OH)5 (Z = OH, hydroxo)", "note": "The dimer is bridged by 2 OH. In ωB97M-V the broken-symmetry singlet (a mixture of spins, with ⟨S²⟩ = 1.00 in ωB97M-V) of [W(OH)5]2 is only 0 kJ/mol higher, which is too little to be sure of its spin.", "ωB97M-V": 110.6, "PBE0-D3(BJ)": 92.4, "r²SCAN-D4": 102.6, "ωB97M(2)": 116.6}, {"member": "W(OMe)5 (Z = OMe, methoxo)", "note": "The dimer is bridged by 2 OMe. The methods disagree on the spin of [W(OMe)5]2: the singlet is lower in PBE0-D3(BJ) and r²SCAN-D4 and ωB97M(2). Every value is for the triplet.", "ωB97M-V": 168.4, "PBE0-D3(BJ)": 140.1, "r²SCAN-D4": 156.8, "ωB97M(2)": 172.2}, {"member": "W(OEt)5 (Z = OEt, ethoxo)", "note": "The dimer is bridged by 2 OEt. The methods disagree on the spin of [W(OEt)5]2: the singlet is lower in PBE0-D3(BJ) and r²SCAN-D4 and ωB97M(2). Every value is for the triplet.", "ωB97M-V": 168.9, "PBE0-D3(BJ)": 139.1, "r²SCAN-D4": 153.0, "ωB97M(2)": 170.5}], "agreement": {"margin": 4.0, "all methods": {"on_each_member's_sign": {"agree": 12, "disagree": 0}, "on_each_pair's_order": {"agree": 56, "disagree": 4, "too_close_to_tell": 6}}, "PBE0-D3(BJ) against ωB97M-V": {"on_each_member's_sign": {"agree": 12, "disagree": 0}, "on_each_pair's_order": {"agree": 61, "disagree": 2, "too_close_to_tell": 3}, "mean_difference": -3.57, "mean_absolute_difference_as_percent_of_the_mean_size": 13.2, "mean_absolute_difference_in_changes_between_members_as_percent_of_their_mean_size": 22.0}, "r²SCAN-D4 against ωB97M-V": {"on_each_member's_sign": {"agree": 12, "disagree": 0}, "on_each_pair's_order": {"agree": 64, "disagree": 0, "too_close_to_tell": 2}, "mean_difference": -4.29, "mean_absolute_difference_as_percent_of_the_mean_size": 8.4, "mean_absolute_difference_in_changes_between_members_as_percent_of_their_mean_size": 9.4}, "ωB97M(2) against ωB97M-V": {"on_each_member's_sign": {"agree": 12, "disagree": 0}, "on_each_pair's_order": {"agree": 57, "disagree": 2, "too_close_to_tell": 7}, "mean_difference": 18.5, "mean_absolute_difference_as_percent_of_the_mean_size": 18.2, "mean_absolute_difference_in_changes_between_members_as_percent_of_their_mean_size": 25.8}, "CCSD(T) against ωB97M-V": {"on_each_member's_sign": {"agree": 4, "disagree": 0}, "on_each_pair's_order": {"agree": 6, "disagree": 0}, "mean_difference": 29.2, "mean_absolute_difference_as_percent_of_the_mean_size": 19.9, "mean_absolute_difference_in_changes_between_members_as_percent_of_their_mean_size": 18.1}}}]}